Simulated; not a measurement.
{"formula": "Ga7Se10", "space_group": "R32", "property": "point defect", "of": {"defect": "Sb on Se's site", "site": ["Se", "18f", 0.0311, 0.465, 0.393]}, "method": {"name": "r²SCAN+rVV10 supercell at one k-point, searched from several starting structures in PBEsol, corrected for its size, and set against HSE06's band edges", "program": "VASP 6.6.1, with our DFT code for the band edges and the permittivity, and pydefect 0.10.1 for the correction", "known_error": "Twenty-four acceptors' levels were 0.26 eV from measured ones on average, and mostly too deep; formation energies were 0.5 eV off for Schottky and Frenkel pairs, nearly all in halides, and a like calculation of neutral oxygen vacancies was 0.8 eV off."}, "notes": ["Charges from +1 to −1 were calculated, in a supercell of 68 atoms whose images lie 13.3 Å apart. There, at one mean-value k-point, away from Γ, VASP relaxed ten defect structures with PBEsol, and then, with r²SCAN+rVV10, the best at each charge that the defect held. A relaxation stops, often at its first step in the second functional, once it is predicted to gain under 4 meV more in the first or 8 meV in the second, and that gain is counted. One that runs out of steps may have up to 50 meV left. The size correction (after Kumagai and Oba) uses a static permittivity of 9.0 to 11.2 by axis. Of three sites it is on the one that is lowest at a charge of −1, by 0.13 and 0.50 eV in PBEsol. Its other charges were started only there, and on another site its levels may differ. Of the five sites that Se has, only three were calculated.", "Only the nearest neighbours are listed, so longer bonds may be left out.", "The remaining notes are on the crystal's structure and ground state.", "The gap in r²SCAN+rVV10 is typically 20 to 30% too narrow, by our tests."], "caution": "Some of these results are doubtful; see the notes after them.", "structure": {"cell": {"a": 13.298, "c": 16.694}, "sites": [["Ga", "6c", 0, 0, 0.0733], ["Ga", "18f", 0.0047, 0.4179, 0.7494], ["Ga", "18f", 0.0794, 0.1938, 0.2713], ["Se", "6c", 0, 0, 0.3306], ["Se", "9d", 0.5861, 0, 0], ["Se", "9e", 0.1749, 0, 0.5], ["Se", "18f", 0.0311, 0.465, 0.393], ["Se", "18f", 0.0557, 0.8648, 0.1311]], "relaxed_in": "r²SCAN+rVV10", "starting_structure": "a guess, made by putting other elements into another crystal's structure, and relaxing or resizing it with learned potentials"}, "values": {"stable_charges": null, "transition_levels": null, "formation_energy_with_fermi_level_at_valence_band_top_eV": null, "formation_energy_with_fermi_level_in_mid_gap_eV": null}, "ground_state": {"method": "r²SCAN+rVV10", "program": "our DFT code", "energy_above_hull_meV_per_atom": 3, "magnetic_order": "none"}, "notes_on_the_results": {"notes": ["The band edges are HSE06's, by our DFT code, 2.6 eV apart. Aligned by the mean electrostatic potential, HSE06's valence-band top lies 0.31 eV below r²SCAN+rVV10's, and its conduction-band bottom 0.25 eV above r²SCAN+rVV10's, whose gap is 1.99 eV with the supercell's settings. Unless it is said below, a deep level stays put while those edges move, so its depth changes by that edge's shift.", "The defect's levels aren't settled, since at a charge of +1 the whole cell rearranged. Started from the same rearrangement, the perfect supercell gains nothing that matters in PBEsol, so the rearrangement is the defect's own, and reaches too far for this cell.", "The study goes on without counting those runs of the defect, so none of the numbers below is settled. That leaves no calculated state at a charge of +1, though one there may be stable. It may lie far lower, so any formation energy below may be far too high, and any charge beyond those that were calculated is a guess. As the Fermi level rises through the gap, the defect's charge goes from 0 to −1. (0/−1) lies 0.18 eV above the valence-band top and 2.37 eV below the conduction-band bottom. At a charge of 0 the hole has a wide orbital made of the band's own states, so that hole's energy is counted from the valence-band top, and moves with it from r²SCAN to HSE06.", "At a charge of −1, it has 3 Ga at 2.60 Å, where Se had 3 Ga at 2.46 Å, and lies 0.3 Å off the site. At a charge of 0, with one unpaired electron and 52% of the atoms' spin on four Se, it has 3 Ga at 2.60 to 2.62 Å, where Se had 3 Ga at 2.46 Å, and lies 0.4 Å off the site.", "Formation energy, not settled: 0.84 eV with the Fermi level in mid-gap (1.93 eV at the valence-band top and −0.44 eV at the conduction-band bottom), under the conditions of growth that favour the defect most, with chemical potentials, counted from the elements at 0 K, of 0.00 eV for Sb and −0.77 eV for Se, in equilibrium with elemental Sb, solid GaSe from the Materials Project and solid Ga₂Se₃ from the Materials Project. Where the energy is below zero, the defect would form until it had moved the Fermi level. These energies put the crystal 3 meV per atom above its competing phases of other formulas, which is within the functional's error, so it is taken as level with them, which narrows the chemical potentials' range or fixes them.", "At a charge of 0 the defect can capture an electron from the conduction-band bottom, which frees 2.37 eV. Its luminescence isn't settled, since its levels aren't, so these numbers are only for information. The atoms then move, by 2.5 amu^½ Å in mass-weighted distance, and give 0.14 eV to phonons, so the emission peaks at 2.23 eV. Of that relaxation, 0.08 eV is the correction for the cell's size, mostly for the ions' polarisation beyond it. The motion and its forces are only those within the cell. They relax too little within the cell for the phonons' energy to be told from noise, but by a classical estimate the band is 0.20 eV wide at half its height at 300 K. As it came, that energy is 19 meV, for a Huang–Rhys factor of 7.6, which is only for information. The two states' parabolas cross 8.6 eV up, which is the classical barrier to capture without light. Any error in HSE06's gap passes into these energies.", "At a charge of +1 at least one starting structure didn't settle, or rearranged the whole cell, and is left out.", "These further numbers aren't settled. A state at a charge of +1 isn't counted, since the whole cell rearranged. If it is counted, then by r²SCAN+rVV10's own states, at +1, 0 and −1, (+1/−1) lies 0.54 eV above the valence-band top."]}, "run_times": {"this_property": ["Our DFT code, r²SCAN single point (34 atoms, 3×3×3 k-mesh): 56 s on 4 vCPUs (AMD EPYC).", "Our DFT code, r²SCAN single point (34 atoms, 54 k-points): 32 s on 16 vCPUs (AMD EPYC).", "Our DFT code, r²SCAN single point with band energies, 2 runs (34 atoms, 3×3×3 k-mesh): 30 s (bands at 11 k-points) and 41 s (bands at 25 k-points) on 16 vCPUs (AMD EPYC).", "Our DFT code, HSE06 single point with band energies (34 atoms, 2×2×2 k-mesh, bands at 3 k-points): 4.3 min on 32 vCPUs (AMD EPYC).", "Our DFT code, r²SCAN single point with band energies (34 atoms, 3×3×3 k-mesh, bands at 4 k-points): 23 s on 16 vCPUs (AMD EPYC).", "Our DFT code, r²SCAN DFPT Γ-point phonons, permittivity and Born charges with their ground state (34 atoms, 3×3×3 k-mesh, further k-points of its own for the field's response): 6.1 min on 16 vCPUs (AMD EPYC).", "pydefect, finite-size charge corrections, 12 runs: 2 s each on 4 vCPUs, summing to 24 s.", "Its runs, timed or not, include those on the perfect crystal, and any on an element, but not those behind its hull of competing phases."]}}